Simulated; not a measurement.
{"material": "amorphous Al₅₁Hf₂₆Y₂₃ oxide", "family": "amorphous high-κ oxides", "design": {"base": "Al", "second": "Y", "second_percent": 23, "third": "Hf", "third_percent": 26, "fourth": null, "fourth_percent": 0, "nitrogen": 0}, "nominal_atomic_percent": {"Al": 19.39, "Hf": 9.89, "O": 61.98, "Y": 8.75}, "method": "One cell of this glass, which learned potentials quenched from the melt and DFT then relaxed. One cell's values scatter about the glass's. Springs kept the hot anions from pairing. So fast a quench leaves more disorder than a real glass has, and the composition may really crystallise or unmix. VASP then calculated the cells in r²SCAN+rVV10 at one k-point, without spin. A cell counts as relaxed if no force is over 0.15 eV/Å. A learned potential proposes how the ions follow a strain or a field, and directions in which it slides are pinned. That can leave one cell's modulus a fifth too high. The moduli are Voigt's averages, an upper bound. Neighbours are counted within 1.32 times the cation's usual distance to its three nearest anions, and their means are over the cations. The mean bond length averages each kind of bond's median. The formation energy is from the elements' crystals and molecules, whose runs had their own cutoff and k-meshes, with no correction. The electrons' responses are plain r²SCAN's. The spectrum is of independent electrons on a finer mesh, with the empty bands raised by HSE06's shift. Tauc's line is fitted where α is 30,000 to 200,000 per cm, and no gap is given where it ends well below the cells' lowest transitions. The index is at 633 nm, from ε∞ in a finite field, with that spectrum's dispersion.", "check_against_measurements": {"summary": "Against measurements on dense films and bulk glasses of oxides and oxynitrides, this method's mean error, and its root-mean-square error in a change, were: density 1% low and 5% (45 cases); Young's modulus 18% low and 21% (29 cases); index 1% high and 3% (34 cases); dielectric constant κ 3% low and 37% (76 cases); Tauc gap 13% low and 23% (31 cases, and 1 with no value). Over amorphous materials of all sorts, they were 1% high and 2% for 50 bond lengths, and 1% high and 13% for 53 coordination numbers. No formation energy or thermal conductivity was compared.", "properties": {"density": {"bar": "met", "least_change_taken_as_resolved": "12%"}, "Young's modulus": {"bar": "missed, with an error in a change of 21% (23% among films), against a bar of 11% and 64% for predicting no change", "least_change_taken_as_resolved": "26%"}, "refractive index": {"bar": "missed, with an error in a change of 4.1% among films, against a bar of 3.5% and 19% for predicting no change", "least_change_taken_as_resolved": "7%"}, "dielectric constant κ": {"bar": "missed, with an error in a change of 37% (45% among films), against a bar of 15% and 90% for predicting no change", "least_change_taken_as_resolved": "57%"}, "Tauc gap": {"bar": "missed, with an error in a change of 23%, against a bar of 9% and 39% for predicting no change", "least_change_taken_as_resolved": "26%"}, "mean bond length": {"bar": "missed, with an error in a change of 2.7% among films, against a bar of 2% and 22% for predicting no change", "least_change_taken_as_resolved": "4%"}, "mean coordination number": {"bar": "missed, with an error in a change of 13% (15% among films), against a bar of 10% and 69% for predicting no change", "least_change_taken_as_resolved": "17%"}}}, "atoms_in_the_cell": {"Al": 20, "Hf": 10, "O": 62, "Y": 8}, "density_g_per_cm3": 5.275, "youngs_modulus_gpa": 110.895, "mean_coordination": 5.158, "mean_bond_length_angstrom": 2.003, "formation_energy_ev_per_atom": -3.462, "bulk_modulus_gpa": 105.669, "shear_modulus_gpa": 41.844, "failures": [], "structure_from_the_learned_potential": {"cubic_cell_side_angstrom": 10.84, "positions_angstrom": {"Al": [[4.91, 8.128, 0.659], [0.843, 1.202, 6.715], [0.135, 9.151, 6.642], [0.136, 10.471, 3.992], [6.438, 2.325, 5.802], [3.952, 2.657, 0.509], [0.298, 9.208, 1.494], [2.837, 10.449, 7.533], [0.086, 4.149, 9.965], [1.818, 7.173, 10.454], [10.235, 1.733, 1.06], [5.127, 1.54, 8.744], [6.641, 5.505, 5.76], [4.135, 0.164, 1.09], [6.945, 1.677, 0.651], [4.455, 3.958, 8.114], [8.519, 9.262, 8.319], [2.072, 2.276, 9.662], [6.626, 5.546, 0.977], [8.428, 3.809, 10.641]], "Hf": [[1.534, 7.149, 4.075], [6.801, 6.523, 8.852], [3.423, 0.887, 4.348], [8.451, 1.325, 8.679], [1.558, 5.478, 7.798], [5.688, 7.453, 3.749], [9.678, 3.51, 6.872], [3.995, 7.244, 7.233], [3.215, 5.759, 1.9], [10.033, 6.261, 1.691]], "O": [[4.411, 0.083, 8.24], [8.087, 5.85, 1.91], [10.257, 1.475, 7.827], [9.362, 3.706, 9.01], [9.408, 8.509, 7.07], [0.07, 10.665, 5.776], [1.271, 9.523, 7.917], [5.29, 5.647, 2.2], [0.711, 5.883, 9.752], [0.559, 2.422, 10.697], [7.91, 2.41, 6.978], [9.245, 10.361, 9.515], [1.884, 1.026, 8.453], [10.0, 2.673, 2.538], [10.609, 5.377, 7.005], [2.89, 1.228, 0.213], [9.89, 4.57, 0.522], [7.668, 5.853, 7.128], [3.113, 4.03, 1.0], [10.499, 6.246, 3.617], [3.999, 2.849, 9.512], [9.682, 8.186, 1.26], [3.48, 7.137, 0.419], [1.341, 0.917, 3.671], [5.2, 1.67, 1.151], [3.114, 4.269, 7.073], [7.35, 6.415, 4.427], [9.313, 10.253, 3.564], [6.585, 1.579, 9.699], [3.62, 9.077, 6.604], [0.478, 2.758, 5.886], [1.409, 3.709, 8.819], [9.035, 4.34, 5.185], [3.928, 10.674, 2.771], [8.045, 8.028, 9.42], [5.999, 3.981, 5.207], [7.434, 1.947, 4.286], [5.757, 8.022, 7.884], [2.488, 0.65, 6.13], [4.743, 9.735, 0.111], [1.28, 6.535, 1.44], [2.433, 6.414, 5.966], [0.955, 9.01, 3.132], [0.414, 7.895, 5.503], [7.519, 10.59, 7.702], [7.383, 0.14, 1.394], [5.389, 2.656, 7.403], [7.21, 3.419, 1.216], [3.241, 2.785, 4.037], [7.196, 4.977, 10.164], [8.773, 1.963, 10.81], [2.599, 7.04, 8.683], [2.087, 5.109, 3.567], [6.281, 9.048, 4.741], [5.089, 6.408, 5.634], [10.757, 0.048, 1.079], [5.038, 5.561, 8.355], [6.179, 7.091, 0.01], [1.206, 8.813, 10.83], [5.324, 0.891, 5.337], [6.075, 8.456, 2.077], [3.575, 7.249, 3.454]], "Y": [[3.729, 4.672, 5.041], [0.951, 3.044, 3.766], [5.712, 9.914, 6.669], [8.085, 3.716, 3.325], [7.292, 10.75, 3.586], [9.364, 6.634, 5.607], [7.752, 8.978, 0.576], [0.554, 10.599, 9.743]]}}, "structure_relaxed_by_dft": {"cubic_cell_side_angstrom": 10.823, "positions_angstrom": {"Al": [[4.894, 8.128, 0.645], [0.849, 1.207, 6.71], [0.126, 9.139, 6.645], [0.123, 10.457, 3.992], [6.431, 2.318, 5.801], [3.945, 2.662, 0.516], [0.331, 9.195, 1.493], [2.833, 10.429, 7.522], [0.084, 4.15, 9.949], [1.822, 7.162, 10.424], [10.217, 1.731, 1.065], [5.117, 1.529, 8.736], [6.635, 5.495, 5.755], [4.116, 0.163, 1.083], [6.936, 1.669, 0.657], [4.451, 3.945, 8.094], [8.5, 9.247, 8.325], [2.068, 2.287, 9.644], [6.601, 5.549, 0.962], [8.409, 3.802, 10.629]], "Hf": [[1.536, 7.14, 4.082], [6.796, 6.513, 8.837], [3.406, 0.881, 4.333], [8.439, 1.32, 8.678], [1.553, 5.478, 7.779], [5.676, 7.427, 3.739], [9.669, 3.494, 6.87], [3.992, 7.228, 7.215], [3.2, 5.749, 1.895], [10.029, 6.25, 1.693]], "O": [[4.401, 0.073, 8.23], [8.065, 5.907, 1.867], [10.247, 1.485, 7.819], [9.344, 3.699, 8.999], [9.376, 8.5, 7.061], [0.069, 10.651, 5.774], [1.27, 9.512, 7.91], [5.274, 5.623, 2.194], [0.704, 5.883, 9.727], [0.552, 2.424, 10.677], [7.894, 2.399, 6.969], [9.244, 10.35, 9.502], [1.888, 1.041, 8.428], [9.972, 2.681, 2.534], [10.584, 5.363, 6.999], [2.876, 1.234, 0.216], [9.872, 4.57, 0.52], [7.667, 5.837, 7.119], [3.077, 4.028, 0.973], [10.493, 6.226, 3.62], [3.992, 2.848, 9.498], [9.709, 8.172, 1.254], [3.476, 7.12, 0.412], [1.332, 0.919, 3.667], [5.189, 1.665, 1.151], [3.111, 4.26, 7.056], [7.344, 6.38, 4.406], [9.282, 10.219, 3.566], [6.574, 1.591, 9.69], [3.611, 9.059, 6.581], [0.497, 2.76, 5.879], [1.4, 3.71, 8.795], [9.024, 4.323, 5.179], [3.925, 10.643, 2.764], [8.044, 8.008, 9.427], [5.993, 3.972, 5.197], [7.424, 1.951, 4.278], [5.761, 8.005, 7.861], [2.49, 0.642, 6.115], [4.712, 9.728, 0.085], [1.279, 6.528, 1.425], [2.431, 6.401, 5.957], [0.963, 9.0, 3.141], [0.418, 7.887, 5.509], [7.492, 10.571, 7.711], [7.368, 0.129, 1.392], [5.374, 2.634, 7.386], [7.199, 3.413, 1.222], [3.246, 2.778, 4.007], [7.167, 4.952, 10.14], [8.759, 1.957, 10.8], [2.605, 7.032, 8.674], [2.086, 5.103, 3.557], [6.272, 9.02, 4.732], [5.088, 6.396, 5.62], [10.752, 0.05, 1.088], [5.032, 5.548, 8.337], [6.146, 7.073, 10.815], [1.236, 8.81, 10.814], [5.326, 0.885, 5.312], [6.046, 8.432, 2.061], [3.571, 7.23, 3.454]], "Y": [[3.734, 4.648, 5.024], [0.936, 3.057, 3.753], [5.702, 9.892, 6.655], [8.039, 3.741, 3.337], [7.254, 10.737, 3.588], [9.352, 6.622, 5.601], [7.768, 8.942, 0.608], [0.575, 10.599, 9.74]]}}, "run_times": ["melt and quench on the learned potential PET-MAD-S 1.6 (with VASP's single points, to correct its pressure), 6 runs (97 to 100 atoms): 6,262 to 12,706 s each on 4 vCPUs (AMD EPYC).", "r²SCAN+rVV10 relaxation in VASP, 6 runs (97 to 100 atoms): 306 to 577 s each on 16 vCPUs (AMD EPYC, Intel Xeon).", "r²SCAN response to a field in VASP, 4 runs (100 atoms): 783 to 2,459 s each on 16 vCPUs (AMD EPYC, Intel Xeon).", "r²SCAN+rVV10 force constants in VASP, 4 runs (100 atoms): 438 to 659 s each on 16 vCPUs (AMD EPYC, Intel Xeon).", "r²SCAN+rVV10 elastic constants in VASP, 6 runs (97 to 100 atoms): 642 to 1,635 s each on 16 vCPUs (AMD EPYC, Intel Xeon).", "HSE06 levels in VASP, 4 runs (100 atoms): 145 to 380 s each on 16 vCPUs (AMD EPYC, Intel Xeon).", "r²SCAN optical spectrum in VASP, 4 runs (100 atoms): 532 to 862 s each on 16 vCPUs (AMD EPYC, Intel Xeon)."]}